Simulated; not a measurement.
{"formula": "MnRuSn4", "space_group": "I4/mcm", "property": "Mössbauer parameters", "of": {"nucleus": "119Sn"}, "method": {"name": "r²SCAN", "program": "dft", "known_error": "In our tests its isomer shifts missed 27 measured ones by 0.12 mm/s on average, and its splittings were typically a quarter off, and too large for tin(II)."}, "notes": ["The parameters are for atoms at rest. Velocities are for the γ ray of 23.87 keV. The splitting has the sign of eQVzz, for the excited level's tabulated quadrupole moment Q of −132 mb (Stone, IAEA, INDC(NDS)-0833, 2021).", "The hyperfine field rests on the calculated magnetic order, leaves out its orbital and dipolar parts, and isn't given as a value. At Sb in Pd₂MnSb it was 15% too large (Phys. Rev. C 13, OSTI 7362589).", "The isomer shift is against CaSnO₃ or SnO₂, from the density at the nucleus by a straight line that is fitted to the measured shifts of 27 sites. How well it ranks similar crystals hasn't been tested.", "Spin–orbit coupling is left out, which can move the gradients at and beside Sn. In our tests it moved some heavy elements' by next to nothing, and Bi's in Bi₂Se₃ by over half.", "The gradients are those of the magnetic state, whose order, uneven filling of the orbitals or slight distortion can give a site a gradient or an asymmetry that the structure's symmetry forbids.", "The remaining notes are on the crystal's structure and ground state.", "r²SCAN can give a metal moments that are too large, or that the real one lacks, and can choose the wrong order."], "structure": {"cell": {"a": 6.666, "c": 11.219}, "sites": [["Mn", "4c", 0, 0, 0], ["Ru", "4a", 0, 0, 0.25], ["Sn", "16l", 0.1565, 0.6565, 0.1361]], "relaxed_in": "r²SCAN", "starting_structure": "a calculated one from the Alexandria database"}, "values": {"sites": {"Sn": {"isomer_shift_mm_per_s": 2.02, "quadrupole_splitting_mm_per_s": 0.85, "Vzz_1e21_V_per_m2": -9.51, "asymmetry": 0.71, "Vzz_axis": "at right angles to c", "contact_hyperfine_field_T": null}}}, "ground_state": {"method": "r²SCAN", "program": "dft", "energy_above_hull_meV_per_atom": 0, "magnetic_order": "antiferromagnetic"}, "notes_on_the_results": {"notes": ["At Sn the calculation gives a contact hyperfine field of zero.", "By Löwdin's projections, Sn's valence shell holds 1.46 s and 2.67 p electrons, of which the p orbital along the axis of Vzz holds 0.99 electrons, and the two across it 0.84 each on average. These counts move charge from anions to cations, so they compare only between sites with like neighbours, and to about 0.03 electron. In our tests an imbalance of under 0.2 electron followed the gradient poorly. In a few test crystals an s electron was worth about +3.6 mm/s of shift, and a p electron −0.4."]}, "run_times": {"this_property": ["r²SCAN single point with electric field gradients, 2 runs (12 atoms, spin-polarised): 46 s (432 k-points) and 58 s (800 k-points) on 16 vCPUs (Intel Xeon).", "r²SCAN single point (12 atoms, 432 k-points, spin-polarised): 51 s on 16 vCPUs (Intel Xeon).", "Together these used 41 vCPU-minutes."]}}